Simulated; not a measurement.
{"formula": "Li2MgGeO4", "space_group": "Pmn2_1", "property": "phonon spectrum", "method": {"name": "harmonic phonons by finite displacements in r²SCAN", "program": "The DFT code for the forces and phonopy 4.13 for the interpolation, with our own scripts for the force constants and sums", "known_error": "In our tests of r²SCAN on insulators without moments, the highest optical frequency at Γ, without any longitudinal shift, was typically 1.3% from the measured one (91 crystals) and the entropy at 298 K 1.2% (62), with nine in ten within about 6 and 4%, but one soft polar mode was 30% too low."}, "notes": ["The force constants are from frozen waves at 8 distinct wavevectors, on a superlattice that is at least 9 Å across.", "The LO–TO splitting is from Born charges and ε∞ found by perturbation theory with r²SCAN.", "The optical frequencies at Γ are without the shift of the longitudinal modes.", "On a superlattice under 10 Å across the displacements may be off by 5% or more, since it has few of the long waves on which they rest.", "The sums over the modes are given whether or not the crystal survives to each temperature, and leave out anharmonicity and thermal expansion.", "An instability between the calculated wavevectors could be missed, as could a weak one to a uniform strain.", "The Debye temperature is that of a Debye spectrum with the same mean frequency, and can lie far from the usual one, which rests on the sound waves.", "The dispersion's lines are in the reciprocal axes of the conventional cell, and run from Γ up to the wave that doubles the primitive cell. A point with * is interpolated, which is least sure for the lowest branches, and can make a real mode imaginary. At ζ = 0 the longitudinal modes have their shift for that direction. On a superlattice under 10 Å across, a low mode with * can be off by half or more, as one was in our test of HfVGe.", "Wavevectors q are in the reciprocal axes of the conventional cell.", "The remaining notes are on the crystal's structure and ground state.", "The gap in r²SCAN is typically 20 to 30% too narrow, by our tests."], "values": {"has_imaginary_modes": false, "highest_frequency_cm-1": 829, "optical_frequencies_at_gamma_cm-1": [125, 157, 163, 197, 206, 246, 251, 267, 293, 296, 304, 312, 334, 349, 356, 381, 393, 407, 413, 423, 437, 444, 447, 456, 461, 463, 477, 479, 489, 498, 501, 501, 503, 514, 517, 524, 546, 706, 711, 715, 716, 728, 735, 744, 772], "highest_longitudinal_frequency_at_gamma_cm-1": 829, "frequencies_at_zone_boundary_cm-1": {"q = (0, 1/2, 0)": [82, 86, 116, 123, 139, 153, 185, 207, 230, 239, 253, 259, 275, 311, 315, 342, 352, 363, 367, 399, 408, 420, 424, 425, 442, 449, 455, 458, 472, 481, 484, 489, 494, 496, 504, 508, 510, 522, 576, 629, 709, 712, 715, 721, 725, 754, 773, 797], "q = (1/2, 0, 0)": [100, 100, 102, 102, 170, 170, 215, 215, 266, 266, 276, 276, 289, 289, 334, 334, 351, 351, 386, 386, 403, 403, 429, 429, 450, 450, 459, 459, 467, 467, 480, 480, 492, 492, 508, 508, 524, 524, 554, 554, 709, 709, 716, 716, 747, 747, 807, 807], "q = (0, 0, 1/2)": [109, 109, 111, 111, 149, 149, 174, 174, 201, 201, 245, 245, 263, 263, 316, 316, 321, 321, 400, 400, 436, 436, 452, 452, 458, 458, 467, 467, 494, 494, 501, 501, 511, 511, 512, 512, 529, 529, 555, 555, 716, 716, 719, 719, 751, 751, 780, 780], "q = (1/2, 1/2, 0)": [116, 116, 124, 124, 174, 174, 207, 207, 232, 232, 279, 279, 289, 289, 344, 344, 361, 361, 370, 370, 399, 399, 421, 421, 442, 442, 451, 451, 455, 455, 484, 484, 487, 487, 511, 511, 546, 546, 572, 572, 710, 710, 719, 719, 764, 764, 781, 781], "q = (1/2, 0, 1/2)": [127, 127, 142, 142, 166, 166, 176, 176, 207, 207, 232, 232, 283, 283, 333, 333, 346, 346, 351, 351, 426, 426, 445, 445, 457, 457, 464, 464, 483, 483, 498, 498, 511, 511, 513, 513, 543, 543, 544, 544, 712, 712, 720, 720, 769, 769, 779, 779], "q = (0, 1/2, 1/2)": [129, 129, 136, 136, 152, 152, 200, 200, 209, 209, 232, 232, 243, 243, 278, 278, 304, 304, 418, 418, 425, 425, 447, 447, 458, 458, 460, 460, 475, 475, 493, 493, 517, 517, 518, 518, 555, 555, 573, 573, 719, 719, 730, 730, 747, 747, 775, 775], "q = (1/2, 1/2, 1/2)": [136, 136, 145, 145, 178, 178, 193, 193, 218, 218, 234, 234, 265, 265, 298, 298, 351, 351, 356, 356, 403, 403, 437, 437, 457, 457, 470, 470, 471, 471, 488, 488, 503, 503, 541, 541, 546, 546, 571, 571, 725, 725, 731, 731, 751, 751, 777, 777]}, "dispersion_cm-1": {"(ζ, 0, 0)": {"ζ = 0": [0, 0, 0, 125, 157, 163, 197, 206, 246, 251, 274, 293, 301, 304, 312, 335, 349, 356, 382, 393, 407, 413, 434, 437, 444, 447, 458, 461, 463, 477, 489, 494, 498, 501, 503, 514, 517, 524, 546, 558, 706, 715, 716, 728, 735, 744, 772, 829], "ζ = 1/4*": [49, 51, 98, 143, 145, 164, 195, 229, 238, 255, 276, 287, 294, 317, 323, 324, 344, 353, 373, 400, 404, 416, 434, 440, 448, 451, 452, 457, 464, 472, 481, 486, 494, 497, 505, 506, 520, 536, 542, 559, 707, 713, 716, 719, 743, 746, 784, 823], "ζ = 1/2": [100, 100, 102, 102, 170, 170, 215, 215, 266, 266, 276, 276, 289, 289, 334, 334, 351, 351, 386, 386, 403, 403, 429, 429, 450, 450, 459, 459, 467, 467, 480, 480, 492, 492, 508, 508, 524, 524, 554, 554, 709, 709, 716, 716, 747, 747, 807, 807]}, "(0, ζ, 0)": {"ζ = 0": [0, 0, 0, 125, 157, 163, 197, 206, 248, 251, 267, 294, 296, 304, 312, 334, 349, 357, 381, 393, 407, 414, 423, 437, 444, 447, 456, 462, 463, 477, 479, 490, 501, 501, 503, 512, 517, 523, 546, 622, 706, 711, 716, 720, 728, 744, 766, 815], "ζ = 1/4*": [52, 53, 91, 123, 149, 160, 203, 209, 226, 228, 266, 275, 290, 309, 312, 340, 350, 364, 367, 406, 408, 420, 420, 428, 433, 448, 460, 473, 473, 479, 483, 490, 490, 494, 499, 506, 509, 524, 567, 626, 708, 712, 716, 720, 726, 749, 767, 808], "ζ = 1/2": [82, 86, 116, 123, 139, 153, 185, 207, 230, 239, 253, 259, 275, 311, 315, 342, 352, 363, 367, 399, 408, 420, 424, 425, 442, 449, 455, 458, 472, 481, 484, 489, 494, 496, 504, 508, 510, 522, 576, 629, 709, 712, 715, 721, 725, 754, 773, 797]}, "(0, 0, ζ)": {"ζ = 0": [0, 0, 0, 125, 157, 163, 197, 206, 246, 251, 267, 293, 296, 304, 314, 334, 356, 357, 381, 393, 410, 413, 423, 437, 447, 456, 461, 463, 474, 479, 489, 498, 501, 501, 502, 514, 517, 524, 545, 569, 708, 711, 715, 728, 735, 743, 772, 813], "ζ = 1/4*": [59, 62, 108, 127, 146, 150, 198, 202, 203, 226, 255, 267, 273, 284, 312, 315, 321, 364, 390, 404, 425, 431, 436, 447, 449, 458, 468, 475, 478, 483, 495, 501, 501, 503, 506, 519, 519, 531, 541, 567, 711, 713, 718, 725, 744, 745, 770, 804], "ζ = 1/2": [109, 109, 111, 111, 149, 149, 174, 174, 201, 201, 245, 245, 263, 263, 316, 316, 321, 321, 400, 400, 436, 436, 452, 452, 458, 458, 467, 467, 494, 494, 501, 501, 511, 511, 512, 512, 529, 529, 555, 555, 716, 716, 719, 719, 751, 751, 780, 780]}}, "density_of_states": {"bin_width_cm-1": 50, "percent_of_modes": [0, 2, 7, 6, 7, 7, 7, 4, 11, 17, 11, 4, 0, 0, 10, 6, 1]}, "mean_frequency_cm-1": 425, "mean_frequency_by_element_cm-1": {"Li": 439, "Mg": 350, "Ge": 298, "O": 469}, "debye_temperature_of_the_mean_frequency_K": 816, "widest_gap_cm-1": 77, "branch_groups": [{"branches": 40, "range_cm-1": [0, 629], "kinetic_energy_percent": {"O": 43, "Li": 30, "Mg": 15, "Ge": 12}}, {"branches": 8, "range_cm-1": [706, 829], "kinetic_energy_percent": {"O": 84, "Ge": 13}}], "zero_point_energy_meV_per_atom": 79.1, "vibrational_free_energy_meV_per_atom": {"50 K": 79, "100 K": 78, "200 K": 72, "298 K": 61, "600 K": -9, "1000 K": -156}, "vibrational_entropy_J_per_K_mol_atoms": {"50 K": 0.5, "100 K": 2.6, "200 K": 8.6, "298 K": 14.7, "600 K": 29.0, "1000 K": 41.0}, "isochoric_heat_capacity_J_per_K_mol_atoms": {"50 K": 1.4, "100 K": 5.1, "200 K": 12.8, "298 K": 17.5, "600 K": 22.6, "1000 K": 24.0}, "isochoric_specific_heat_at_298_K_J_per_g_K": 0.801, "mean_on_site_force_constant_N_per_m": {"Li": 83, "Mg": 211, "Ge": 602, "O": 248}, "rms_displacement_along_one_axis_at_298_K_Å": {"Li": 0.101, "Mg": 0.082, "Ge": 0.069, "O": 0.083}, "rms_displacement_along_one_axis_at_0_K_Å": {"Li": 0.078, "Mg": 0.051, "Ge": 0.036, "O": 0.055}, "rms_displacement_by_axis_at_298_K_Å": {"Li": {"a": 0.101, "b": 0.097, "c": 0.105}, "Mg": {"a": 0.074, "b": 0.085, "c": 0.088}, "Ge": {"a": 0.065, "b": 0.07, "c": 0.071}, "O": {"a": 0.08, "b": 0.082, "c": 0.085}}}, "structure": {"cell": {"a": 6.305, "b": 5.464, "c": 4.982}, "sites": [["Li", "4b", 0.2491, 0.1672, 0], ["Mg", "2a", 0, 0.332, 0.4996], ["Ge", "2a", 0, 0.6736, 0.0073], ["O", "2a", 0, 0.3666, 0.8953], ["O", "2a", 0, 0.6695, 0.3609], ["O", "4b", 0.2307, 0.8238, 0.8951]], "relaxed_in": "r²SCAN", "starting_structure": "a calculated one from the Materials Project"}, "ground_state": {"method": "r²SCAN", "program": "dft", "energy_above_hull_meV_per_atom": 0, "magnetic_order": "none"}, "notes_on_the_results": {"notes": ["The zone's boundary is listed only where a wave doubles the cell. The softest mode there has 46% of its kinetic energy on Ge, 34% on O and 16% on Mg, and moves the atoms mostly along a."]}, "run_times": {"this_property": ["r²SCAN single point, 29 runs (16 atoms, 64 k-points): 14 to 22 s each on 4 vCPUs (Intel Xeon), summing to 8.4 min.", "r²SCAN single point, 90 runs (32 atoms, 32 k-points): 4 to 20 s each on 16 vCPUs, summing to 17 min.", "r²SCAN DFPT permittivity and Born charges with their ground state (16 atoms, 54 k-points, further k-points of its own for the field's response): 47 s on 4 vCPUs (Intel Xeon Platinum 8124M).", "phonopy, phonon spectrum and thermal properties from given force constants (16 atoms): 7 s on 4 vCPUs (Intel Xeon).", "phonopy, phonon density of states from given force constants (16 atoms): 3 s on 4 vCPUs (Intel Xeon).", "phonopy, phonon dispersion from given force constants (16 atoms): 1 s on 4 vCPUs (Intel Xeon).", "Together these used 5.1 vCPU-hours."]}}